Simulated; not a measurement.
{"formula": "Cs2NbI2Br4", "space_group": "I4/mmm", "property": "band gap", "method": {"name": "HSE06, without phonons or spin–orbit coupling", "program": "dft", "known_error": "In our one test on a magnet of a 4d or 5d metal HSE06's gap was about 2 eV wider than the measured one, and in 44 magnetic insulators of 3d metals it missed by 0.7 eV on average."}, "notes": ["The least direct gap is taken within one spin.", "Spin–orbit coupling, which is left out, may narrow this gap.", "In our tests on 207 iodides, it took 0.2 eV off the gap in the median, and up to 0.5.", "An atomic sphere holds only a third to three quarters of a 4d or 5d ion's spin.", "Coordinates of k are in the reciprocal axes of the conventional cell.", "The remaining notes are on the crystal's structure and ground state.", "r²SCAN+rVV10 can choose the wrong magnetic order, or give one to a crystal that really has none."], "caution": "The crystal's structure or ground state is in some doubt; see the notes after the results.", "structure": {"cell": {"a": 7.789, "c": 10.99}, "sites": [["Cs", "4d", 0, 0.5, 0.25], ["Nb", "2a", 0, 0, 0], ["I", "4e", 0, 0, 0.2569], ["Br", "8h", 0.2339, 0.2339, 0]], "relaxed_in": "r²SCAN+rVV10", "starting_structure": "a calculated one from the Alexandria database"}, "values": {"band_gap_eV": 1.1, "gap_type": "indirect", "valence_top_at": "zone-boundary point k = (0, 0, 1)", "conduction_bottom_at": "Γ", "least_direct_gap_eV": 1.2, "least_direct_gap_at": "zone-boundary point k = (0, 0, 1)", "band_gap_with_spin_orbit_eV": null, "sizes_of_the_largest_moments_within_atomic_spheres_μB": {"Nb": 0.7}}, "ground_state": {"method": "r²SCAN+rVV10", "program": "dft", "energy_above_hull_meV_per_atom": 4, "band_gap_eV": 0.12, "band_gap_with_spin_orbit_eV": 0.12, "magnetic_order": "ferromagnetic", "kind_of_order_is_decided_in_this_method": false}, "notes_on_the_results": {"notes": ["Both edges belong to the majority spin.", "HSE06 with spin–orbit coupling isn't set up here for magnets. The change that the coupling makes in r²SCAN+rVV10 would leave a gap of 1.10 eV, but what it does to this partly filled shell there needn't hold in HSE06.", "The remaining notes are on the crystal's structure and ground state.", "The magnetic order is undecided, since the lowest states are too close to rank with confidence.", "A distortion to a lower symmetry shifts atoms by up to 0.01 Å, which is averaged out in the structure that is given."]}, "run_times": {"this_property": ["HSE06 single point with band energies, 2 runs (9 atoms, 3×3×3 k-mesh, spin-polarised): 41 s (bands at 5 k-points) and 61 s (bands at 4 k-points) on 16 vCPUs (Intel Xeon)."]}}